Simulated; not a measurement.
{"formula": "HfTi2Ni2Pd2As4", "space_group": "Pm", "property": "relaxed structure and formation energy", "method": {"name": "r²SCAN", "program": "dft", "known_error": "On compounds other than oxides and halides in our tests, it missed measured formation enthalpies by 0.06 eV per atom and volumes by 1.6% on average. Its competing phases and elements may have used any of our builds. Put on one zero, their energies agreed within 0.13 meV per atom in nine of ten, but about one magnetic run in fifty ended in another state."}, "notes": ["A learned potential took the relaxation's first steps, and DFT finished it. No distortion of lower symmetry was looked for, except any that an order of spins or orbitals brings, so the crystal may be unstable against one.", "The values with spin–orbit coupling rest on a further run, with no atom moved. All the others leave it out.", "The hull is built from a list of measured and predicted phases of these elements, in the same method. Most of those were relaxed by a learned potential and then loosely by DFT, which in a few left the potential's cell as it was.", "In our tests the cohesive energies of 22 transition metals missed by 0.4 eV per atom on average, and a compound carries its elements' errors in proportion.", "The states at the Fermi level are averaged over about 0.1 eV.", "A label such as Ti1 counts that element's sites, in the structure's order.", "The formation energy is relative to hcp Hf, ω-Ti (lower in r²SCAN than its usual form), ferromagnetic fcc Ni, fcc Pd (ferromagnetic in r²SCAN, unlike the real metal; the moments lower that metal by about 10 meV per Pd atom) and black As (not its usual form).", "Our list of phases has no other structure of this formula, so none was compared."], "structure": {"cell": {"a": 6.365, "b": 3.77, "c": 7.372, "beta": 90.85}, "sites": [["Hf", "1a", 0, 0, 0], ["Ti", "1b", 0.0771, 0.5, 0.3763], ["Ti", "1b", 0.5615, 0.5, 0.5005], ["Ni", "1a", 0.3762, 0, 0.2544], ["Ni", "1b", 0.1689, 0.5, 0.7493], ["Pd", "1a", 0.9109, 0, 0.6283], ["Pd", "1b", 0.6707, 0.5, 0.122], ["As", "1a", 0.3024, 0, 0.5766], ["As", "1a", 0.7779, 0, 0.3183], ["As", "1b", 0.2852, 0.5, 0.0667], ["As", "1b", 0.7537, 0.5, 0.8005]], "relaxed_in": "r²SCAN", "before_relaxation": {"source": "a calculated one from the Open Quantum Materials Database", "space_group": "Pm", "cell": {"a": 6.352, "b": 3.794, "c": 7.428, "beta": 90.62}, "sites": [["Hf", "1a", 0, 0, 0], ["Ti", "1b", 0.0762, 0.5, 0.3744], ["Ti", "1b", 0.5604, 0.5, 0.4993], ["Ni", "1a", 0.3769, 0, 0.2524], ["Ni", "1b", 0.1695, 0.5, 0.7488], ["Pd", "1a", 0.9053, 0, 0.6305], ["Pd", "1b", 0.6734, 0.5, 0.1229], ["As", "1a", 0.3001, 0, 0.5741], ["As", "1a", 0.7781, 0, 0.3195], ["As", "1b", 0.2862, 0.5, 0.0652], ["As", "1b", 0.7465, 0.5, 0.8009]]}}, "values": {"formation_energy_eV_per_atom": -0.746, "energy_above_hull_meV_per_atom": 46, "cohesive_energy_eV_per_atom": 4.81, "band_gap_eV": 0.0, "states_at_fermi_level_per_eV_per_atom": 0.12, "unenhanced_sommerfeld_coefficient_mJ_per_K2_per_mol_of_atoms": 0.29, "density_g_per_cm3": 8.49, "volume_Å3_per_atom": 16.08, "magnetic_order": "none", "formation_energy_with_spin_orbit_eV_per_atom": -0.745, "band_gap_with_spin_orbit_eV": 0.0, "states_at_fermi_level_with_spin_orbit_per_eV_per_atom": 0.13, "dimensions_of_bonding": 3, "is_polar": true, "nearest_neighbours_Å": {"Ni–As": 2.4, "Pd–As": 2.43, "Ti–As": 2.51, "Hf–As": 2.66}, "neighbours": {"Hf": "5 As (2 at 2.66, 1 at 2.76 and 2 at 2.85 Å), 3 Pd (1 at 2.79 and 2 at 2.97 Å), 3 Ni (2 at 2.86 and 1 at 3.02 Å) and 2 Ti at 3.38 Å [1 more As at 3.69 Å]", "Ti1": "5 As (1 at 2.66, 2 at 2.71 and 2 at 2.78 Å), 3 Ni (1 at 2.80 and 2 at 2.83 Å), 3 Pd (2 at 2.86 and 1 at 3.17 Å), 2 Ti at 3.20 and 3.42 Å and 2 Hf at 3.38 Å", "Ti2": "5 As (1 at 2.51, 2 at 2.57 and 2 at 2.70 Å), 3 Ni (2 at 2.86 and 1 at 3.12 Å), 3 Pd (1 at 2.89 and 2 at 3.05 Å) and 2 Ti at 3.20 and 3.42 Å [1 more As at 3.63 Å]", "Ni1": "4 As (2 at 2.40, 1 at 2.43 and 1 at 2.59 Å), 4 Ti (2 at 2.83 and 2 at 2.86 Å), 2 Pd at 2.84 Å and 1 Hf at 3.02 Å [NiAs₄ tetrahedron, angles 92 to 121°]", "Ni2": "4 As (2 at 2.43, 1 at 2.44 and 1 at 2.68 Å), 2 Pd at 2.65 Å, 2 Ti at 2.80 and 3.12 Å and 2 Hf at 2.86 Å [NiAs₄ tetrahedron, angles 99 to 115°]", "Pd1": "4 As (1 at 2.43, 2 at 2.49 and 1 at 2.53 Å), 2 Ni at 2.65 Å, 1 Hf at 2.79 Å and 4 Ti (2 at 2.86 and 2 at 3.05 Å) [PdAs₄ tetrahedron, angles 98 to 119°]", "Pd2": "4 As (1 at 2.44, 2 at 2.47 and 1 at 2.48 Å), 2 Ni at 2.84 Å, 2 Ti at 2.89 and 3.17 Å and 2 Hf at 2.97 Å [PdAs₄ tetrahedron, angles 94 to 121°]", "As1": "3 Ni at 2.43 Å, 1 Pd at 2.53 Å and 4 Ti (2 at 2.57 and 2 at 2.78 Å)", "As2": "3 Pd (1 at 2.43 and 2 at 2.47 Å), 1 Ni at 2.59 Å, 4 Ti (2 at 2.70 and 2 at 2.71 Å) and 1 Hf at 2.76 Å", "As3": "3 Ni (2 at 2.40 and 1 at 2.44 Å), 1 Pd at 2.48 Å, 1 Ti at 2.66 Å and 2 Hf at 2.66 Å", "As4": "3 Pd (1 at 2.44 and 2 at 2.49 Å), 1 Ti at 2.51 Å, 1 Ni at 2.68 Å and 2 Hf at 2.85 Å"}, "shortest_distances_of_other_pairs_Å": {"Hf–Hf": 3.77, "Ni–Ni": 3.77, "Pd–Pd": 3.77}, "lowest_mixture_of_other_formulas": [{"formula": "Ti3Ni4As4", "space_group": "Pm", "share_of_atoms": 0.5, "formation_energy_eV_per_atom": -0.76, "structure_is_from": "OQMD"}, {"formula": "Hf3Pd4As4", "space_group": "Pm", "share_of_atoms": 0.283, "formation_energy_eV_per_atom": -0.847, "structure_is_from": "OQMD"}, {"formula": "HfPd5As", "space_group": "P4/mmm", "share_of_atoms": 0.097, "formation_energy_eV_per_atom": -0.684, "structure_is_from": "Alexandria"}, {"formula": "TiAs", "space_group": "P6_3/mmc", "share_of_atoms": 0.091, "formation_energy_eV_per_atom": -1.06, "structure_is_from": "the Materials Project"}, {"formula": "PdAs2", "space_group": "Pa-3", "share_of_atoms": 0.03, "formation_energy_eV_per_atom": -0.345, "structure_is_from": "the Materials Project"}], "energy_above_that_mixture_meV_per_atom": 46}, "notes_on_the_results": {"notes": ["Through its 5 As, Hf shares edges with 2 Hf, 2 Ti, 3 Ni and 3 Pd, and corners with 4 Ti, 3 Ni and 5 Pd. Through its 5 As, Ti1 shares edges with 2 Hf, 4 Ti, 3 Ni and 3 Pd, and corners with 4 Ti (Ti–As–Ti 135 to 140°), 5 Ni and 3 Pd. Through its 5 As, Ti2 shares edges with 4 Ti, 3 Ni and 3 Pd, and corners with 4 Hf, 4 Ti (Ti–As–Ti 135 to 140°), 3 Ni and 5 Pd. Through its 4 As, Ni1 shares edges with 1 Hf, 4 Ti and 2 Pd, and corners with 3 Hf, 2 Ti, 6 Ni (Ni–As–Ni 103 to 128°) and 2 Pd. Through its 4 As, Ni2 shares edges with 2 Hf, 2 Ti and 2 Pd, and corners with 6 Ti, 6 Ni (Ni–As–Ni 101 to 128°) and 2 Pd. Through its 4 As, Pd1 shares edges with 1 Hf, 4 Ti and 2 Ni, and corners with 3 Hf, 2 Ti, 2 Ni and 6 Pd (Pd–As–Pd 98 to 130°). Through its 4 As, Pd2 shares edges with 2 Hf, 2 Ti and 2 Ni, and corners with 2 Hf, 6 Ti, 2 Ni and 6 Pd (Pd–As–Pd 100 to 130°).", "No lower state came from starting with parallel spins.", "It has no gap, as the valence and conduction bands overlap, by at least 0.24 eV.", "With spin–orbit coupling it has no gap, as the valence and conduction bands overlap by at least 0.21 eV. Without it there is none, as they overlap by at least 0.24 eV. The two overlaps come from different k-points, so a change in them needn't all be the coupling's."]}, "run_times": {"relaxation_and_ground_state": ["The learned potential PET-OMat, first guess at the structure, which DFT may not use (11 atoms): 10 s on 4 vCPUs (AMD EPYC).", "r²SCAN single point, 2 runs (11 atoms): 16 s (54 k-points, spin-polarised) and 18 s (192 k-points, light settings) on 4 vCPUs (AMD EPYC).", "r²SCAN single point, 3 runs (11 atoms): from 10 s (192 k-points, spin-polarised, light settings) to 14 s (480 k-points) on 16 vCPUs (AMD EPYC), summing to 36 s.", "r²SCAN relaxation (11 atoms, 210 k-points, 6 steps): 14 s on 16 vCPUs (AMD EPYC).", "r²SCAN single point with band energies, 2 runs (11 atoms, 252 k-points): 18 s (bands at 358 k-points) and 2.7 min (bands at 1,146 k-points) on 16 vCPUs.", "r²SCAN single point with band energies, 2 runs (11 atoms, 252 k-points): 20 s (bands at 10 k-points) and 22 s (bands at 20 k-points) on 4 vCPUs (AMD EPYC).", "r²SCAN single point with density of states (11 atoms, 96 k-points, 768-point k-mesh for the density of states): 13 s on 16 vCPUs (AMD EPYC).", "r²SCAN+SOC single point with density of states (11 atoms, 96 k-points, 768-point k-mesh for the density of states): 1.7 min on 16 vCPUs (Intel Xeon).", "r²SCAN+SOC single point with band energies (11 atoms, 96 k-points, bands at 14 k-points): 20 s on 16 vCPUs (AMD EPYC).", "Together these used 1.7 vCPU-hours."]}}